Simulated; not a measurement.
{"formula": "K2Sr3Si3O10", "space_group": "C2/c", "property": "refractive index and optical absorption", "method": {"name": "r²SCAN by independent particles, moved to HSE06's gap, without excitons, local fields, phonons or spin–orbit coupling", "program": "dft", "known_error": "In our tests on 54 crystals with direct gaps over 1.2 eV, it missed the refractive index measured below the gap by 3% on average, while Abbe numbers were about a quarter too high, and absorption near the edge was often only half the measured."}, "notes": ["The onsets share the error of HSE06's gap. In our tests on 19 crystals other than halides to which it gave over 6 eV, HSE06 missed the measured gap, mostly an edge of absorption, by 0.65 eV on average, and was usually too narrow.", "The remaining notes are on the crystal's structure and ground state.", "The gap in r²SCAN is typically 20 to 30% too narrow, by our tests."], "structure": {"cell": {"a": 10.676, "b": 10.92, "c": 10.098, "beta": 117.83}, "sites": [["K", "8f", 0.1553, 0.1278, 0.0209], ["Sr", "4e", 0, 0.1218, 0.25], ["Sr", "8f", 0.1096, 0.3825, 0.4837], ["Si", "4e", 0, 0.6695, 0.25], ["Si", "8f", 0.2146, 0.1361, 0.7102], ["O", "8f", 0.0586, 0.4049, 0.9035], ["O", "8f", 0.1268, 0.3109, 0.2324], ["O", "8f", 0.1285, 0.2391, 0.761], ["O", "8f", 0.1379, 0.1367, 0.5264], ["O", "8f", 0.2007, 0.0055, 0.7772]], "relaxed_in": "r²SCAN", "starting_structure": "a guess, made by putting other elements into another crystal's structure, and relaxing or resizing it with learned potentials"}, "values": {"refractive_index_at_long_wavelengths": 1.65, "electronic_permittivity": 2.71, "refractive_index_at_589_nm": 1.66, "birefringence_at_long_wavelengths": 0.003, "birefringence_at_589_nm": 0.003, "abbe_number": 66, "onset_of_direct_absorption_at_1_per_μm_eV": 7.01, "onset_above_band_gap_eV": 0.68, "onset_of_direct_absorption_at_10_per_μm_eV": 7.89, "direct_absorption_at_589_nm_per_μm": 0, "efficiency_of_an_ideal_solar_cell_0.5_μm_thick_by_direct_absorption_percent": 0.0}, "ground_state": {"method": "r²SCAN", "program": "dft", "energy_above_hull_meV_per_atom": 0, "magnetic_order": "none"}, "notes_on_the_results": {"notes": ["Every transition is moved up by 1.01 eV, which makes the least direct gap 6.33 eV, as in HSE06. That is also its band gap.", "The transition across r²SCAN's least direct gap, at Γ, is forbidden or nearly so: its Kane energy 2|p|²/m is under 0.01 eV. The first transition at that point whose mean Kane energy is 1 eV or more lies 0.83 eV higher.", "Direct absorption that is under 1 per μm, but can still matter in a thick piece, begins at the least direct gap of 6.33 eV.", "Some polarisation reaches 1 per μm at 6.78 eV, and at 7.35 eV all of them do, a spread of 0.57 eV. The first polarisation lies at 43° from c and the last along b, 90° apart.", "Up to 13 eV, the mean ε₂, smoothed by 0.1 eV, has a peak of 3.4 at 10.1 eV."]}, "run_times": {"this_property": ["HSE06 single point with band energies (36 atoms, 12 k-points, bands at 3 k-points): 46 s on 16 vCPUs (Intel Xeon).", "r²SCAN single point with independent-particle optics (36 atoms, 32 k-points, 16-point k-mesh for the optics, 260 bands, k·p interpolation between the k-points): 36 s on 16 vCPUs (Intel Xeon).", "r²SCAN single point with independent-particle optics (36 atoms, 32 k-points, 1 k-point for the optics, 99 empty bands): 10 s on 16 vCPUs (AMD EPYC).", "Together these used 25 vCPU-minutes."]}}